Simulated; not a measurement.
{"formula": "Sc2ZrN3", "space_group": "P-3m1", "property": "electric field gradients and quadrupole couplings", "method": {"name": "r²SCAN", "program": "dft", "known_error": "In our tests on 74 crystals, 83 quadrupole couplings of various elements lay typically 10% from the measured ones, and within 25% four times in five, though small ones can be far off."}, "notes": ["The gradients are for atoms at rest. Vzz is the tensor's principal value of largest size. A coupling is the size of eQVzz/h, for the isotope's tabulated quadrupole moment Q (Stone, IAEA, INDC(NDS)-0833, 2021). A site's number counts its element's sites in the structure's order."], "caution": "Some of these results are doubtful; see the notes after them.", "values": {"sites": {"Sc": {"Vzz_1e21_V_per_m2": 0.2, "asymmetry": 0.0, "Vzz_axis": "along c", "isotope": "45Sc", "quadrupole_coupling_size_MHz": 1.08, "highest_NQR_line_MHz": 0.232}, "Zr": {"Vzz_1e21_V_per_m2": -0.76, "asymmetry": 0.0, "isotope": "91Zr", "quadrupole_coupling_size_MHz": 3.24, "highest_NQR_line_MHz": 0.973}, "N1": {"Vzz_1e21_V_per_m2": 0.1, "asymmetry": 0.0, "isotope": "14N", "quadrupole_coupling_size_MHz": 0.051, "highest_NQR_line_MHz": 0.038}, "N2": {"Vzz_1e21_V_per_m2": -0.07, "asymmetry": 0.0, "isotope": "14N", "quadrupole_coupling_size_MHz": 0.032, "highest_NQR_line_MHz": 0.024}}}, "structure": {"cell": {"a": 3.2, "c": 7.842}, "sites": [["Sc", "2d", "1/3", "2/3", 0.3373], ["Zr", "1a", 0, 0, 0], ["N", "1b", 0, 0, 0.5], ["N", "2d", "1/3", "2/3", 0.8327]], "relaxed_in": "r²SCAN", "starting_structure": "a calculated one from the Open Quantum Materials Database"}, "ground_state": {"method": "r²SCAN", "program": "dft", "energy_above_hull_meV_per_atom": 11, "magnetic_order": "none"}, "notes_on_the_results": {"notes": ["At Zr, N1 and N2, a coarser mesh of k-points may change the gradient by up to a quarter, or by 0.04 × 10²¹ V/m² where it is small.", "The remaining notes are on the crystal's structure and ground state.", "The crystal lies 11 meV per atom above another structure of this formula, one from Alexandria in space group Immm."]}, "run_times": {"this_property": ["r²SCAN single point with electric field gradients (6 atoms, 6,561 k-points): 9 s on 16 vCPUs (AMD EPYC).", "r²SCAN single point with electric field gradients (6 atoms, 3,087 k-points): 14 s on 4 vCPUs (AMD EPYC).", "Together these used 3.3 vCPU-minutes."]}}